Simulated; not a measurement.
{"formula": "Na2CuH3", "space_group": "Cmce", "property": "point defect", "of": {"defect": "Mg on Cu's site"}, "method": {"name": "HSE06 supercell at one k-point, with the atoms held where r²SCAN left them after a search in PBEsol, and corrected for its size", "program": "VASP 6.6.1, with our DFT code for the band gap and the permittivities, and pydefect 0.10.1 for the correction"}, "notes": ["Charges from +1 to −1 were calculated, in a supercell of 96 atoms whose images lie 10.1 Å apart. There, at one mean-value k-point, away from Γ, VASP relaxed twelve defect structures with PBEsol, and then, with r²SCAN, the best at each charge that the defect held. A relaxation stops, often at its first step in the second functional, once it is predicted to gain under 4 meV more in the first or 8 meV in the second, and that gain is counted. One that runs out of steps may have up to 50 meV left. The size correction (after Kumagai and Oba) uses a static permittivity of 9.9 to 12.4 by axis.", "This Mg has its usual valence at a charge of +1, so at −1 the last electrons may be trapped on the host's atoms beside it, or lie in its own 3s shell. Only the nearest neighbours are listed, so longer bonds may be left out.", "The remaining notes are on the crystal's structure and ground state.", "The gap in r²SCAN is typically 20 to 30% too narrow, by our tests."], "caution": "Some of these results are doubtful; see the notes after them.", "structure": {"cell": {"a": 5.058, "b": 9.865, "c": 11.423}, "sites": [["Na", "8f", 0, 0.0472, 0.1527], ["Na", "8f", 0, 0.1508, 0.5708], ["Cu", "8f", 0, 0.2462, 0.3298], ["H", "8e", 0.25, 0.303, 0.25], ["H", "8f", 0, 0.0868, 0.366], ["H", "8f", 0, 0.1553, 0.9456]], "relaxed_in": "r²SCAN", "starting_structure": "a guess, made by putting other elements into another crystal's structure, and relaxing or resizing it with learned potentials"}, "values": {"host_band_gap_eV": 3.65, "stable_charges": [1, -1], "further_charges_may_be_stable": true, "transition_levels": [{"charges": "+1/-1", "above_valence_band_eV": 2.63, "below_conduction_band_eV": 1.02}]}, "ground_state": {"method": "r²SCAN", "program": "our DFT code", "energy_above_hull_meV_per_atom": 0, "magnetic_order": "none"}, "notes_on_the_results": {"notes": ["VASP then ran HSE06 on three of the defect's structures and on the perfect cell, with the atoms held. Those are the states that were stable in r²SCAN or might become so, and the hybrid hasn't tested any other charge. The valence-band top is the perfect cell's highest level, moved by r²SCAN's step from its k-point to the true top, and the gap of 3.6 eV is HSE06's by our DFT code.", "As the Fermi level rises through the gap, the defect's charge goes from +1 to −1. (+1/−1) lies 2.63 eV above the valence-band top and 1.02 eV below the conduction-band bottom. It takes more than one electron at once, but there the charge 0 lies 0.03 eV higher, so near that a negative U isn't shown.", "Counting from the valence-band top, the study from r²SCAN's energies, in the same gap, has (+1/0) at 2.65 eV; (0/−1) at 2.66 eV.", "At a charge of +1, it has 4 H at 1.81 to 1.86 Å, where Cu had 4 H at 1.63 to 1.66 Å. At a charge of −1, it has 4 H at 1.90 to 2.05 Å, where Cu had 4 H at 1.63 to 1.66 Å, and lies 0.4 Å off the site, and one H atom has moved 1.3 Å off its site.", "HSE06 often makes so wide a gap too narrow, by a few tenths of an eV or, in the widest, by over 2 eV, so levels may lie further from one edge or both than is given, and one just inside the true gap may be missed.", "The remaining notes are on the crystal's structure and ground state.", "Learned potentials relaxed some other structures of this formula and put them higher, and DFT didn't calculate them, so one may still be lower."], "on_the_method": {"known_error": "Twenty donors' levels were 0.13 eV from measured ones on average, but the eight deeper than 0.1 eV were 0.3 off and the worst 1.2."}}, "run_times": {"this_property": ["Our DFT code, r²SCAN single point (24 atoms, 30 k-points): 9 s on 4 vCPUs (Intel Xeon).", "Our DFT code, HSE06 single point with band energies (24 atoms, 30 k-points, bands at 2 k-points): 54 s on 16 vCPUs (AMD EPYC).", "Our DFT code, r²SCAN single point with band energies (24 atoms, 108 k-points, bands at 4 k-points): 18 s on 4 vCPUs (Intel Xeon).", "Our DFT code, r²SCAN DFPT Γ-point phonons, permittivity and Born charges with their ground state (24 atoms, 81 k-points, further k-points of its own for the field's response): 84 s on 16 vCPUs (Intel Xeon).", "pydefect, finite-size charge corrections, 13 runs: 2 to 3 s each on 4 vCPUs (AMD EPYC), summing to 28 s.", "Its runs, timed or not, include those on the perfect crystal, and the semilocal search for the defect's structures."]}}